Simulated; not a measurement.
{"formula": "Ba5Nb4O15", "space_group": "P-3m1", "property": "relaxed structure and ground state", "method": {"name": "r²SCAN0", "program": "dft", "in_general": "The crystal is relaxed with density functional theory in a plane-wave PAW code, using r²SCAN0, a hybrid of r²SCAN with a quarter of exact exchange, with spin. DFT starts from a learned potential's guess (PET-MAD or PET-OMat) where that lies near the starting structure, and from the starting structure too where the guess goes far. A few collinear magnetic orders are tried wherever a moment survives, and the relaxation keeps the starting symmetry unless such an order lowers it. All this is at 0 K, for perfectly ordered crystals, without zero-point energy, spin–orbit coupling, a Hubbard U or long-range dispersion forces. Here r²SCAN relaxes each crystal first and searches its magnetic orders. r²SCAN0 then relaxes it again on a coarser k-mesh, and its energy is corrected to the usual mesh by the change that r²SCAN shows between the two. In HSE06, where we tested it, that leaves an error of about 2 meV per atom in an insulator, and up to 20 in a metal. Where both functionals give a crystal no moments and a gap of over 0.15 eV, and r²SCAN shows that the coarser mesh displaces its structure, that is corrected in the same way."}, "structure": {"cell": {"a": 5.778, "c": 11.765}, "sites": [["Ba", "1a", 0, 0, 0], ["Ba", "2d", "1/3", "2/3", 0.2081], ["Ba", "2d", "1/3", "2/3", 0.5702], ["Nb", "2c", 0, 0, 0.3163], ["Nb", "2d", "1/3", "2/3", 0.895], ["O", "3e", 0.5, 0, 0], ["O", "6i", 0.1628, 0.8372, 0.3861], ["O", "6i", 0.1701, 0.8299, 0.8088]], "relaxed_in": "r²SCAN0", "starting_structure": "a measured one from the Crystallography Open Database", "before_relaxation": {"space_group": "P-3m1", "cell": {"a": 5.795, "c": 11.788}, "sites": [["Ba", "1a", 0, 0, 0], ["Ba", "2d", "1/3", "2/3", 0.2086], ["Ba", "2d", "1/3", "2/3", 0.5728], ["Nb", "2c", 0, 0, 0.3187], ["Nb", "2d", "1/3", "2/3", 0.8959], ["O", "3e", 0.5, 0, 0], ["O", "6i", 0.163, 0.837, 0.3858], ["O", "6i", 0.1707, 0.8293, 0.8065]]}}, "values": {"volume_Å3_per_atom": 14.17, "density_g_per_cm3": 6.34, "formation_energy_eV_per_atom": -3.241, "band_gap_eV": 5.35, "least_direct_gap_eV": 5.37, "magnetic_order": "none"}, "measured": ["Measured at 298 K: a = 5.795 Å and c = 11.788 Å (Hojamberdiev et al., Dalton Transactions, 2016; COD 7039788). The relaxed volume is 0.8% smaller. In the measured cell, the relaxed fractional coordinates put every atom within 0.04 Å of its measured place."], "notes_on_the_results": {"notes": ["Relaxed Ba₅Nb₄O₁₅: space group P-3m1, 24 atoms in the primitive cell, 14.17 Å³ per atom, 6.34 g/cm³", "Neighbours: Ba1 and Ba2 have 12 O at 2.70 to 2.96 Å [BaO₁₂ cuboctahedron]. Ba3 has 12 O (3 at 2.76, 6 at 2.93 and 3 at 3.25 Å) [BaO₁₂ anticuboctahedron]. Nb1 has 6 O (3 at 1.82 and 3 at 2.25 Å) [NbO₆ octahedron, uneven bonds, angles 82 to 101°]. Nb2 has 6 O (3 at 1.92 and 3 at 2.08 Å) [NbO₆ octahedron, angles 88 to 95°]. O1 has 2 Nb at 2.08 Å (180° apart) and 4 Ba (2 at 2.89 and 2 at 2.96 Å). O2 has 1 Nb at 1.82 Å and 4 Ba (1 at 2.70, 1 at 2.76 and 2 at 2.93 Å). O3 has 2 Nb at 1.92 and 2.25 Å (171° apart) and 4 Ba (1 at 2.82, 2 at 2.90 and 1 at 3.25 Å). The shortest Ba–Nb distance is 3.55 Å and Ba–Ba 3.72 Å.", "Formation energy: −3.241 eV per atom, from bcc Ba (space group Im-3m), bcc Nb (space group Im-3m) and O₂ molecules.", "Magnetism: no moments.", "r²SCAN had relaxed the crystal to 14.41 Å³ per atom.", "Band gap (r²SCAN0): 5.35 eV, indirect, from A to Γ. At their nearest, the two edges' k-points lie 0.27 Å⁻¹ apart. The least direct gap is 5.37 eV, at Γ. On this structure r²SCAN's gap is 3.34 eV, and direct."]}, "run_times": {"this_calculation": ["r²SCAN single point, 2 runs (24 atoms): 4 s (9 k-points) and 34 s (36 k-points, spin-polarised) on 4 vCPUs.", "r²SCAN single point, 2 runs (24 atoms, 196 k-points): 6 to 16 s each on 16 vCPUs.", "r²SCAN relaxation (24 atoms, 36 k-points, 5 steps): 11 s on 16 vCPUs (AMD EPYC).", "r²SCAN0 relaxation (24 atoms, 9 k-points, 8 steps): 2.1 min on 16 vCPUs (AMD EPYC).", "r²SCAN single point with band energies (24 atoms, 36 k-points, bands at 46 k-points): 6 s on 16 vCPUs (AMD EPYC).", "r²SCAN single point with band energies (24 atoms, 36 k-points, bands at 9 k-points): 13 s on 4 vCPUs (AMD EPYC).", "r²SCAN0 single point with band energies (24 atoms, 36 k-points, bands at 1 k-point): 89 s on 16 vCPUs (Intel Xeon).", "Together these used 71 vCPU-minutes."]}}